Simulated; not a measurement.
{"formula": "CoNiCuGa", "space_group": "F-43m", "property": "optical response and colour of a metal", "method": {"name": "r²SCAN", "program": "dft", "known_error": "In our tests on 21 metals, its reflectance near 633 nm missed the measured one by 4 percentage points in the median, but by 19 to 28 in copper, TiN and AuAl₂, and in an earlier test by 38 in VN."}, "notes": ["The spectrum is that of independent particles, without local fields or spin–orbit coupling. The free electrons' damping isn't calculated, but taken as 0.1 eV. The transitions between bands are smeared by 0.1 eV, and their lifetimes, which would smooth peaks and dips, are left out.", "A reflectance is a flat surface's at normal incidence, and the colour is that of its mirror reflection in daylight. They and ε are means over polarisations. The film is free-standing and has that mean ε, and the sunlight is AM1.5G. The sphere is far smaller than the wavelength, and a value for a range is a mean over photon energy.", "The lowest plasmon is taken as the first energy at which ε₁ rises through zero with an ε₂ under 2, or under 5 if that zero is sharp. The strongest peak of energy loss can lie far higher. Over 8 eV ε₁ often grazes zero, so the plasmon can be many eV wide, and another zero could have counted. Its energy hasn't been tested against measurement.", "The remaining notes are on the crystal's structure and ground state.", "r²SCAN puts the magnetic metals Cr, Fe and Co too low in energy beside many of their compounds, so one that has been made can seem unstable, most of all where that element is among its competing phases.", "r²SCAN can give a metal moments that are too large, or that the real one lacks, and can choose the wrong order."], "caution": "Some of these results are doubtful; see the notes after them.", "structure": {"cell": {"a": 5.698}, "sites": [["Co", "4a", 0, 0, 0], ["Ni", "4b", 0.5, 0.5, 0.5], ["Cu", "4c", 0.25, 0.25, 0.25], ["Ga", "4d", 0.75, 0.75, 0.75]], "relaxed_in": "r²SCAN", "starting_structure": "a calculated one from the Alexandria database"}, "values": {"unscreened_plasma_energy_of_free_electrons_eV": 5.07, "polarisation_of_plasmon_and_onset": "in the direction in which the crystal conducts best", "lowest_plasmon_eV": 14.92, "interband_onset_eV": null, "reflectance_percent": {"450 nm": 49, "550 nm": 61, "633 nm": 66, "650 nm": 67}, "permittivity_at_633_nm": {"ε1": -11, "ε2": 15}, "interband_ε2": {"0.5 eV": 62, "0.75 eV": 49, "1 eV": 49, "1.25 eV": 33, "1.5 eV": 23, "2 eV": 14, "3 eV": 7.6, "5 eV": 7.5}, "plasmonic_quality_−ε1/ε2_at_633_nm": 0.72, "colour_CIELAB": {"L*": 82, "a*": 1, "b*": 11, "C*": 11}, "sunlight_absorbed_by_an_opaque_piece_percent": 35, "daylight_through_a_10_nm_film_percent": 33, "width_of_hyperbolic_range_eV": null, "absorption_of_a_small_sphere_in_water_um2_per_um3": {"400 to 700 nm": 25, "700 to 1350 nm": 4.4}, "mean_interband_ε2_from_800_to_2500_nm": 42}, "ground_state": {"method": "r²SCAN", "program": "dft", "energy_above_hull_meV_per_atom": 86, "magnetic_order": "antiferromagnetic"}, "notes_on_the_results": {"notes": ["The free electrons' plasma energy is 5.07 eV (5.5 at 39° from b, 5.5 at 37° from c and 4.2 at 55° from c). The plasmon is given for light polarised in the direction in which the crystal conducts best. That polarisation's ε₁ first rises through zero at 3.44 eV, but with an ε₂ of 6.9 that is too damped to count as a plasmon. The lowest zero that is sharp, or has little loss, is the plasmon at 14.92 eV.", "Up to 8 eV, the mean ε₂ of the transitions between bands has local peaks of 8.9 at 4.6 eV and 8.1 at 6.3 eV. For light polarised in the direction in which the crystal conducts best, the ε₂ of the transitions between bands is already over 1 at 0.3 eV, the lowest energy that is looked at, so no onset is given. A clear window, in which it stays under 1 just above the plasmon, is looked for only where the plasmon lies under 5 eV.", "At 633 nm, by axis, ε is −15 + 13i at 55° from b, −8.5 + 15i at 35° from a and −8.5 + 15i at 45° from b. Depending on the polarisation, the reflectance runs from 63 to 73%, a contrast of 11 points by the unrounded values.", "The absorption of a small sphere of it in water has no strong, clear peak between 0.5 and 5 eV, but rises to 56 μm² per μm³ by 5 eV. The sphere's plasmon needs ε₁ near −3.5 and a small ε₂.", "From 3.17 eV to 3.43 eV, ε₁ is negative for one polarisation and positive for another, and that is the widest of several such stretches. But to count as hyperbolic it has to be larger in size than ε₂ in both, and no such range is 0.05 eV wide. Within that stretch it comes nearest at 3.26 eV, where ε is −0.72 + 7.1i at 35° from a and 0.74 + 7.4i at 55° from a.", "r²SCAN puts the filled d bands of Cu too high, so any transitions from them begin too low, in a true metal by some tenths of an eV. These are the figures of the magnetic order that is given, and can change much with that order. The plasma energy and colour can be far off if the moments are false. Its magnetic order, with its orbitals, has less symmetry than the structure, and so adds to any difference between polarisations. Domains, or warmth, would average that part out.", "The order of its spins splits polarisations that the structure makes alike, so its contrast between polarisations and any hyperbolic range may owe something to that order, and aren't given as values."]}, "run_times": {"this_property": ["r²SCAN single point with independent-particle optics (8 atoms, 864 k-points, 120 bands, k·p interpolation between the k-points, spin-polarised): 5.6 min on 4 vCPUs (Intel Xeon)."]}}